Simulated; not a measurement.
{"formula": "WRh4Pt4", "space_group": "P1", "property": "plasma frequency and Fermi velocity", "method": {"name": "r²SCAN", "program": "The DFT code and BoltzTraP2 26.3.1", "known_error": "In our tests on 28 metals, its plasma frequencies missed the measured ones by 13% in the median and were mostly too high, most of all in the magnets Fe and FeSn, at 1.7 and 2.6 times the measured."}, "notes": ["BoltzTraP2 interpolated the bands from 13231 irreducible k-points. The sums over the Fermi surface are at 300 K, without spin–orbit coupling. The plasma frequency is Drude's, unscreened. All electrons are taken to have one mean free path λ, which isn't calculated. Correlations that make electrons heavier are left out."], "caution": "The crystal's structure or ground state is in some doubt; see the notes after the results.", "values": {"plasma_frequency_eV": 3.78, "rms_fermi_velocity_1e5_m_per_s": 2.79, "resistivity_times_mean_free_path_1e-16_ohm_m2": 10.6, "lowest_plasma_frequency_eV": 3.27, "highest_plasma_frequency_eV": 4.15, "resistivity_times_mean_free_path_along_best_axis_1e-16_ohm_m2": 9.22, "resistivity_times_mean_free_path_along_worst_axis_1e-16_ohm_m2": 13.6}, "structure": {"cell": {"a": 4.756, "b": 4.759, "c": 6.109, "alpha": 82.66, "beta": 74.87, "gamma": 80.51}, "sites": [["W", "1a", 0, 0, 0], ["Rh", "1a", 0.1139, 0.2208, 0.5607], ["Rh", "1a", 0.6831, 0.3147, 0.3298], ["Rh", "1a", 0.7914, 0.5435, 0.8939], ["Rh", "1a", 0.8958, 0.7697, 0.4394], ["Pt", "1a", 0.2236, 0.4429, 0.1096], ["Pt", "1a", 0.333, 0.6686, 0.666], ["Pt", "1a", 0.4538, 0.8829, 0.2212], ["Pt", "1a", 0.5648, 0.103, 0.7742]], "relaxed_in": "r²SCAN", "starting_structure": "a calculated one from the Alexandria database"}, "ground_state": {"method": "r²SCAN", "program": "dft", "energy_above_hull_meV_per_atom": 39, "magnetic_order": "none"}, "notes_on_the_results": {"notes": ["The plasma frequency is 4.15 eV at 13° from [1−1−1], 3.86 at 10° from [110] and 3.27 at 12° from [01−1], with a root mean square of 3.78. On their own k-mesh, these sums have 1.02 states per eV and atom at the Fermi level.", "The resistivity times λ is 9.22 × 10⁻¹⁶ Ω m² at 17° from [1−1−1], 9.98 along [110] and 13.6 at 16° from [01−1], with a harmonic mean of 10.6.", "The remaining notes are on the crystal's structure and ground state.", "Another structure of this formula, one built by analogy with a form of WPd₄Pt₄, in space group I4/mmm, lies 33 meV per atom below the crystal."]}, "run_times": {"this_property": ["r²SCAN single point with band energies, 27 runs (9 atoms, 320 k-points): from 20 s (bands at 320 k-points) to 2.1 min (bands at 760 k-points) on 16 vCPUs, summing to 26 min.", "BoltzTraP2, band interpolation and Boltzmann transport, 3 runs (9 atoms): from 6 s (9 bands, 302 irreducible k-points) to 38 s (10 bands, 2,282 irreducible k-points) on 4 vCPUs (AMD EPYC), summing to 54 s.", "BoltzTraP2, band interpolation and Boltzmann transport, 2 runs (9 atoms): 88 s (9 bands, 6,211 irreducible k-points) and 8.8 min (10 bands, 13,231 irreducible k-points) on 32 vCPUs (Intel Xeon).", "Together these used 12 vCPU-hours."]}}